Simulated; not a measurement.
{"material": "amorphous Nb₀.₆Sc₀.₄O₂.₁ on 4H-SiC", "family": "amorphous insulators on GaN and silicon carbide", "design": {"channel": "4H-SiC", "host": "Nb", "guest": "Sc", "share": 0.4, "nitrogen": 0}, "what": "one periodic stack of amorphous Nb₀.₆Sc₀.₄O₂.₁ and 4H-SiC(0001), with two interfaces", "formula": "Nb18Sc12C120H24O75Si120", "method": "Quenched from the melt with the learned potential PET-MAD, and partly relaxed in r²SCAN with the channel's inner planes held. The barriers use this stack's line-up, HSE06 edges for the channel, and dielectric-dependent PBE0 edges for the vibrating glass. The channel is two mirrored halves, whose backs are capped with hydrogen and face each other across a gap.", "check_against_measurements": {"summary": "Barriers for holes were compared with 18 photoemission values from three groups, mostly of simple oxides on GaN. A change of insulator within one group's values was 0.63 eV off, against 1.03 eV for predicting no change, but among the metal oxides alone it was hardly better than predicting no change. Barriers for electrons failed the same check (1.6 eV off, no better than no change), and oxynitrides, the interface's own dipole and the other properties are unchecked.", "properties": {"barrier for holes": {"bar": "missed, with an error in a change of 0.63 eV, where 0.5 was allowed and predicting no change gives 1.03", "least_change_taken_as_resolved": "0.65 eV"}}, "failed": {"barrier for electrons": "an error in a change of 1.63 eV, against a bar of 0.50 and 1.60 for predicting no change"}}, "known_limit": "Against 12 measured cases on GaN and SiC, ten of this method's conduction edges were within about 0.8 eV, as often high as low. MgO's was about 3 eV too low, and that of an oxide of Al and Ti 1.5 eV too high. So a change in the barrier for electrons between insulators was no better than predicting none.", "caveats": ["By our own rule, a cell is partly crystallised if its cations' strongest Bragg peak is over half a perfect crystal's. Glassy ones have 0.15 to 0.4 of it, and some lie between.", "The hybrid's gaps of these glasses can miss those of real films by about 2 eV either way. Silica's is 9.9 eV against a measured 8.9 (Afanas'ev and Stesmans, 2000), and MgO's barriers on GaN are 2.3 eV for holes and 0.1 for electrons, against a measured 1.2 and 2.8 (Supardan and colleagues, 2019)."], "quench_ps": 13.8, "partly_crystallised": false, "strongest_bragg_peak_of_the_cations": 0.444, "barriers_ev": {"electrons": -0.337, "holes": 2.499}, "r2scan_gap_at_one_k_point_ev": 0.972, "largest_force_left_ev_angstrom": 0.08, "structure_from_learned_potential": {"lattice_angstrom": [[9.228, 5.328, 0.0], [-9.228, 5.328, 0.0], [0.0, 0.0, 47.239]], "sites_fractional": [["Si", 0.0017, 0.4999, 0.5791], ["Si", 0.1681, 0.8361, 0.5786], ["Si", 0.0011, 0.9995, 0.5807], ["Si", 0.1639, 0.3339, 0.5803], ["Si", 0.338, 0.6698, 0.5799], ["Si", 0.3343, 0.1691, 0.5794], ["Si", 0.5024, 0.4998, 0.5796], ["Si", 0.6656, 0.835, 0.5804], ["Si", 0.5011, 0.0013, 0.5792], ["Si", 0.6642, 0.3324, 0.5797], ["Si", 0.8375, 0.6714, 0.5808], ["Si", 0.8354, 0.1712, 0.58], ["C", 0.169, 0.6683, 0.5667], ["C", 0.3349, 0.0025, 0.5664], ["C", 0.1664, 0.1679, 0.5671], ["C", 0.3339, 0.5004, 0.5676], ["C", 0.5011, 0.8352, 0.5662], ["C", 0.5, 0.3337, 0.5659], ["C", 0.6688, 0.669, 0.5675], ["C", 0.8345, 0.0018, 0.5679], ["C", 0.6676, 0.1676, 0.5664], ["C", 0.8335, 0.5013, 0.5677], ["C", 0.0015, 0.8352, 0.5662], ["C", 0.0005, 0.3344, 0.5659], ["Si", 0.1672, 0.6669, 0.5267], ["Si", 0.3337, 0.0006, 0.5266], ["Si", 0.1664, 0.1668, 0.527], ["Si", 0.3332, 0.4999, 0.5271], ["Si", 0.5002, 0.8336, 0.5266], ["Si", 0.4999, 0.3332, 0.5265], ["Si", 0.6672, 0.6672, 0.5272], ["Si", 0.8335, 0.0002, 0.5273], ["Si", 0.6669, 0.1668, 0.5267], ["Si", 0.8331, 0.5003, 0.5272], ["Si", 1.0, 0.8337, 0.5266], ["Si", 1.0, 0.3332, 0.5265], ["C", 0.1667, 0.5, 0.5136], ["C", 0.3333, 0.8333, 0.5136], ["C", 0.1667, 1.0, 0.5136], ["C", 0.3333, 0.3333, 0.5136], ["C", 0.5, 0.6667, 0.5136], ["C", 0.5, 0.1667, 0.5136], ["C", 0.6667, 0.5, 0.5136], ["C", 0.8333, 0.8333, 0.5136], ["C", 0.6667, 1.0, 0.5136], ["C", 0.8333, 0.3333, 0.5136], ["C", 0.0, 0.6667, 0.5136], ["C", 0.0, 0.1667, 0.5136], ["Si", 0.1667, 0.5, 0.4735], ["Si", 0.3333, 0.8333, 0.4735], ["Si", 0.1667, 1.0, 0.4735], ["Si", 0.3333, 0.3333, 0.4735], ["Si", 0.5, 0.6667, 0.4735], ["Si", 0.5, 0.1667, 0.4735], ["Si", 0.6667, 0.5, 0.4735], ["Si", 0.8333, 0.8333, 0.4735], ["Si", 0.6667, 1.0, 0.4735], ["Si", 0.8333, 0.3333, 0.4735], ["Si", 0.0, 0.6667, 0.4735], ["Si", 0.0, 0.1667, 0.4735], ["C", 0.1667, 0.6667, 0.4602], ["C", 0.3333, 0.0, 0.4602], ["C", 0.1667, 0.1667, 0.4602], ["C", 0.3333, 0.5, 0.4602], ["C", 0.5, 0.8333, 0.4602], ["C", 0.5, 0.3333, 0.4602], ["C", 0.6667, 0.6667, 0.4602], ["C", 0.8333, 0.0, 0.4602], ["C", 0.6667, 0.1667, 0.4602], ["C", 0.8333, 0.5, 0.4602], ["C", 0.0, 0.8333, 0.4602], ["C", 0.0, 0.3333, 0.4602], ["Si", 0.1667, 0.6667, 0.4202], ["Si", 0.3333, 0.0, 0.4202], ["Si", 0.1667, 0.1667, 0.4202], ["Si", 0.3333, 0.5, 0.4202], ["Si", 0.5, 0.8333, 0.4202], ["Si", 0.5, 0.3333, 0.4202], ["Si", 0.6667, 0.6667, 0.4202], ["Si", 0.8333, 0.0, 0.4202], ["Si", 0.6667, 0.1667, 0.4202], ["Si", 0.8333, 0.5, 0.4202], ["Si", 0.0, 0.8333, 0.4202], ["Si", 0.0, 0.3333, 0.4202], ["C", 1.0, 0.5, 0.407], ["C", 0.1667, 0.8333, 0.407], ["C", 0.0, 0.0, 0.407], ["C", 0.1667, 0.3333, 0.407], ["C", 0.3333, 0.6667, 0.407], ["C", 0.3333, 0.1667, 0.407], ["C", 0.5, 0.5, 0.407], ["C", 0.6667, 0.8333, 0.407], ["C", 0.5, 1.0, 0.407], ["C", 0.6667, 0.3333, 0.407], ["C", 0.8333, 0.6667, 0.407], ["C", 0.8333, 0.1667, 0.407], ["Si", 1.0, 0.5, 0.3669], ["Si", 0.1667, 0.8333, 0.3669], ["Si", 0.0, 0.0, 0.3669], ["Si", 0.1667, 0.3333, 0.3669], ["Si", 0.3333, 0.6667, 0.3669], ["Si", 0.3333, 0.1667, 0.3669], ["Si", 0.5, 0.5, 0.3669], ["Si", 0.6667, 0.8333, 0.3669], ["Si", 0.5, 1.0, 0.3669], ["Si", 0.6667, 0.3333, 0.3669], ["Si", 0.8333, 0.6667, 0.3669], ["Si", 0.8333, 0.1667, 0.3669], ["C", 0.1667, 0.6667, 0.3536], ["C", 0.3333, 0.0, 0.3536], ["C", 0.1667, 0.1667, 0.3536], ["C", 0.3333, 0.5, 0.3536], ["C", 0.5, 0.8333, 0.3536], ["C", 0.5, 0.3333, 0.3536], ["C", 0.6667, 0.6667, 0.3536], ["C", 0.8333, 0.0, 0.3536], ["C", 0.6667, 0.1667, 0.3536], ["C", 0.8333, 0.5, 0.3536], ["C", 0.0, 0.8333, 0.3536], ["C", 0.0, 0.3333, 0.3536], ["H", 0.1667, 0.6667, 0.3309], ["H", 0.3333, 0.0, 0.3309], ["H", 0.1667, 0.1667, 0.3309], ["H", 0.3333, 0.5, 0.3309], ["H", 0.5, 0.8333, 0.3309], ["H", 0.5, 0.3333, 0.3309], ["H", 0.6667, 0.6667, 0.3309], ["H", 0.8333, 0.0, 0.3309], ["H", 0.6667, 0.1667, 0.3309], ["H", 0.8333, 0.5, 0.3309], ["H", 0.0, 0.8333, 0.3309], ["H", 0.0, 0.3333, 0.3309], ["Si", 0.001, 0.4982, 0.0013], ["Si", 0.1655, 0.8359, 0.0009], ["Si", 0.9992, 0.002, 0.9986], ["Si", 0.1739, 0.3356, 0.998], ["Si", 0.3344, 0.6701, 0.9991], ["Si", 0.331, 0.1658, 0.0001], ["Si", 0.5018, 0.5039, 1.0], ["Si", 0.667, 0.8348, 0.9987], ["Si", 0.4967, 0.9996, 0.9981], ["Si", 0.671, 0.3392, 0.0002], ["Si", 0.8366, 0.6679, 0.9994], ["Si", 0.8278, 0.1667, 0.9967], ["C", 0.1674, 0.6682, 0.013], ["C", 0.3331, 0.0008, 0.0132], ["C", 0.1664, 0.1677, 0.0131], ["C", 0.3348, 0.5039, 0.013], ["C", 0.5, 0.8357, 0.0126], ["C", 0.4997, 0.3347, 0.0126], ["C", 0.6701, 0.6685, 0.0127], ["C", 0.8326, 0.0025, 0.0118], ["C", 0.6635, 0.167, 0.0125], ["C", 0.8367, 0.5032, 0.0141], ["C", 0.999, 0.835, 0.0131], ["C", 0.0016, 0.3307, 0.0115], ["Si", 0.1671, 0.6669, 0.0532], ["Si", 0.3338, 0.0004, 0.0532], ["Si", 0.1663, 0.167, 0.0529], ["Si", 0.3334, 0.5007, 0.0529], ["Si", 0.5002, 0.8341, 0.0527], ["Si", 0.4997, 0.3334, 0.0529], ["Si", 0.6675, 0.6672, 0.0529], ["Si", 0.8331, 0.0009, 0.0522], ["Si", 0.6659, 0.1661, 0.0526], ["Si", 0.8338, 0.5007, 0.0536], ["Si", 0.9995, 0.8336, 0.0531], ["Si", 0.0001, 0.3319, 0.0524], ["C", 0.1667, 0.5, 0.0665], ["C", 0.3333, 0.8333, 0.0665], ["C", 0.1667, 1.0, 0.0665], ["C", 0.3333, 0.3333, 0.0665], ["C", 0.5, 0.6667, 0.0665], ["C", 0.5, 0.1667, 0.0665], ["C", 0.6667, 0.5, 0.0665], ["C", 0.8333, 0.8333, 0.0665], ["C", 0.6667, 1.0, 0.0665], ["C", 0.8333, 0.3333, 0.0665], ["C", 0.0, 0.6667, 0.0665], ["C", 0.0, 0.1667, 0.0665], ["Si", 0.1667, 0.5, 0.1066], ["Si", 0.3333, 0.8333, 0.1066], ["Si", 0.1667, 1.0, 0.1066], ["Si", 0.3333, 0.3333, 0.1066], ["Si", 0.5, 0.6667, 0.1066], ["Si", 0.5, 0.1667, 0.1066], ["Si", 0.6667, 0.5, 0.1066], ["Si", 0.8333, 0.8333, 0.1066], ["Si", 0.6667, 1.0, 0.1066], ["Si", 0.8333, 0.3333, 0.1066], ["Si", 0.0, 0.6667, 0.1066], ["Si", 0.0, 0.1667, 0.1066], ["C", 0.1667, 0.6667, 0.12], ["C", 0.3333, 0.0, 0.12], ["C", 0.1667, 0.1667, 0.12], ["C", 0.3333, 0.5, 0.12], ["C", 0.5, 0.8333, 0.12], ["C", 0.5, 0.3333, 0.12], ["C", 0.6667, 0.6667, 0.12], ["C", 0.8333, 0.0, 0.12], ["C", 0.6667, 0.1667, 0.12], ["C", 0.8333, 0.5, 0.12], ["C", 0.0, 0.8333, 0.12], ["C", 0.0, 0.3333, 0.12], ["Si", 0.1667, 0.6667, 0.1599], ["Si", 0.3333, 0.0, 0.1599], ["Si", 0.1667, 0.1667, 0.1599], ["Si", 0.3333, 0.5, 0.1599], ["Si", 0.5, 0.8333, 0.1599], ["Si", 0.5, 0.3333, 0.1599], ["Si", 0.6667, 0.6667, 0.1599], ["Si", 0.8333, 0.0, 0.1599], ["Si", 0.6667, 0.1667, 0.1599], ["Si", 0.8333, 0.5, 0.1599], ["Si", 0.0, 0.8333, 0.1599], ["Si", 0.0, 0.3333, 0.1599], ["C", 1.0, 0.5, 0.1731], ["C", 0.1667, 0.8333, 0.1731], ["C", 0.0, 0.0, 0.1731], ["C", 0.1667, 0.3333, 0.1731], ["C", 0.3333, 0.6667, 0.1731], ["C", 0.3333, 0.1667, 0.1731], ["C", 0.5, 0.5, 0.1731], ["C", 0.6667, 0.8333, 0.1731], ["C", 0.5, 1.0, 0.1731], ["C", 0.6667, 0.3333, 0.1731], ["C", 0.8333, 0.6667, 0.1731], ["C", 0.8333, 0.1667, 0.1731], ["Si", 1.0, 0.5, 0.2132], ["Si", 0.1667, 0.8333, 0.2132], ["Si", 0.0, 0.0, 0.2132], ["Si", 0.1667, 0.3333, 0.2132], ["Si", 0.3333, 0.6667, 0.2132], ["Si", 0.3333, 0.1667, 0.2132], ["Si", 0.5, 0.5, 0.2132], ["Si", 0.6667, 0.8333, 0.2132], ["Si", 0.5, 1.0, 0.2132], ["Si", 0.6667, 0.3333, 0.2132], ["Si", 0.8333, 0.6667, 0.2132], ["Si", 0.8333, 0.1667, 0.2132], ["C", 0.1667, 0.6667, 0.2266], ["C", 0.3333, 0.0, 0.2266], ["C", 0.1667, 0.1667, 0.2266], ["C", 0.3333, 0.5, 0.2266], ["C", 0.5, 0.8333, 0.2266], ["C", 0.5, 0.3333, 0.2266], ["C", 0.6667, 0.6667, 0.2266], ["C", 0.8333, 0.0, 0.2266], ["C", 0.6667, 0.1667, 0.2266], ["C", 0.8333, 0.5, 0.2266], ["C", 0.0, 0.8333, 0.2266], ["C", 0.0, 0.3333, 0.2266], ["H", 0.1667, 0.6667, 0.2492], ["H", 0.3333, 0.0, 0.2492], ["H", 0.1667, 0.1667, 0.2492], ["H", 0.3333, 0.5, 0.2492], ["H", 0.5, 0.8333, 0.2492], ["H", 0.5, 0.3333, 0.2492], ["H", 0.6667, 0.6667, 0.2492], ["H", 0.8333, 0.0, 0.2492], ["H", 0.6667, 0.1667, 0.2492], ["H", 0.8333, 0.5, 0.2492], ["H", 0.0, 0.8333, 0.2492], ["H", 0.0, 0.3333, 0.2492], ["O", 0.0871, 0.6703, 0.9213], ["O", 0.6453, 0.0916, 0.9033], ["O", 0.8385, 0.1917, 0.6146], ["O", 0.6385, 0.6821, 0.7889], ["O", 0.4143, 0.5203, 0.755], ["O", 0.4656, 0.8896, 0.8556], ["O", 0.6933, 0.3606, 0.9661], ["O", 0.175, 0.0096, 0.7498], ["O", 0.2935, 0.8584, 0.7145], ["O", 0.9134, 0.9933, 0.7254], ["O", 0.9086, 0.5163, 0.7098], ["Sc", 0.1711, 0.6714, 0.6371], ["O", 0.9311, 0.9303, 0.7869], ["O", 0.9566, 0.6592, 0.8068], ["O", 0.3344, 0.1711, 0.6144], ["Sc", 0.1594, 0.1738, 0.6426], ["Sc", 0.5352, 0.7686, 0.7609], ["O", 0.7519, 0.9479, 0.8656], ["Nb", 0.2834, 0.8155, 0.9359], ["O", 0.6065, 0.4188, 0.722], ["O", 0.0052, 0.9981, 0.9645], ["Nb", 0.7344, 0.391, 0.6959], ["O", 0.6695, 0.4759, 0.6659], ["O", 0.1552, 0.9962, 0.6585], ["Sc", 0.5082, 0.0028, 0.7087], ["Nb", 0.5914, 0.2302, 0.7753], ["O", 0.4998, 0.2712, 0.9234], ["Nb", 0.9077, 0.5525, 0.9399], ["O", 0.5007, 0.1757, 0.6596], ["Nb", 0.8255, 0.7454, 0.803], ["Sc", 0.7238, 0.8578, 0.7018], ["O", 0.3461, 0.3253, 0.6604], ["Nb", 0.5179, 0.8131, 0.6457], ["O", 0.3475, 0.8314, 0.6583], ["O", 0.6458, 0.3189, 0.6141], ["Nb", 0.6137, 0.4333, 0.8987], ["O", 0.287, 0.9581, 0.9161], ["Sc", 0.2679, 0.8794, 0.7565], ["Sc", 0.6477, 0.1858, 0.9419], ["O", 0.0137, 0.2028, 0.6634], ["Sc", 0.3305, 0.002, 0.6418], ["O", 0.0406, 0.7113, 0.6643], ["O", 0.4985, 0.508, 0.9652], ["Nb", 0.0385, 0.06, 0.755], ["O", 0.5093, 0.4869, 0.6139], ["O", 0.5811, 0.3809, 0.8638], ["Nb", 0.9713, 0.8245, 0.6463], ["Nb", 1.0, 0.3459, 0.6457], ["O", 0.468, 0.4896, 0.9122], ["O", 0.8019, 0.1681, 0.9629], ["Nb", 0.5116, 0.3614, 0.6431], ["O", 0.6578, 0.7008, 0.7305], ["O", 0.7862, 0.3535, 0.7673], ["O", 0.9901, 0.928, 0.8993], ["O", 0.5015, 0.0031, 0.6142], ["O", 0.3364, 0.6811, 0.964], ["O", 0.4813, 0.9966, 0.9627], ["Nb", 0.4781, 0.9564, 0.8183], ["O", 0.1435, 0.324, 0.615], ["O", 0.1282, 0.2652, 0.7567], ["O", 0.3259, 0.7018, 0.7619], ["O", 0.2094, 0.2015, 0.9158], ["O", 0.0081, 0.9942, 0.6153], ["O", 0.0172, 0.4987, 0.6136], ["O", 0.7852, 0.4059, 0.9147], ["Nb", 0.6019, 0.5315, 0.7516], ["O", 0.8511, 0.6601, 0.9638], ["O", 0.5936, 0.9012, 0.7261], ["O", 0.796, 0.6073, 0.7661], ["O", 0.1695, 0.8435, 0.966], ["Nb", 0.5921, 0.9198, 0.8881], ["O", 0.0715, 0.4727, 0.7819], ["O", 0.8458, 0.8358, 0.6694], ["O", 0.1721, 0.8396, 0.6136], ["Nb", 0.951, 0.5541, 0.775], ["Nb", 0.8189, 0.8184, 0.8832], ["O", 0.5158, 0.3489, 0.7766], ["O", 0.6744, 0.2073, 0.7077], ["O", 0.4215, 0.7868, 0.9132], ["O", 0.8295, 0.3346, 0.6611], ["O", 0.2087, 0.3423, 0.9639], ["Sc", 0.1306, 0.005, 0.9344], ["O", 0.0719, 0.6908, 0.7488], ["O", 0.3087, 0.9032, 0.8005], ["O", 0.7819, 0.6358, 0.8978], ["Sc", 0.6675, 0.1632, 0.6403], ["O", 0.1655, 0.506, 0.7208], ["O", 0.5444, 0.7097, 0.6717], ["Sc", 0.1245, 0.6605, 0.7041], ["O", 0.482, 0.0737, 0.751], ["O", 0.348, 0.6811, 0.6148], ["Nb", 0.2171, 0.4865, 0.7556], ["O", 0.1287, 0.5135, 0.665], ["O", 0.5756, 0.9028, 0.7944], ["Nb", 0.351, 0.3231, 0.939], ["O", 0.3197, 0.1612, 0.965], ["O", 0.8573, 0.693, 0.6151], ["O", 0.6591, 0.7946, 0.9073], ["O", 0.6549, 0.8202, 0.9647], ["O", 0.6483, 0.8331, 0.6148], ["O", 0.5829, 0.1616, 0.8124], ["Sc", 0.5109, 0.6788, 0.94], ["O", 0.8229, 0.7675, 0.8415], ["O", 0.9974, 0.4949, 0.9661], ["O", 0.6341, 0.9906, 0.6663]]}, "structure_after_r2scan": {"lattice_angstrom": [[9.228, 5.328, 0.0], [-9.228, 5.328, 0.0], [0.0, 0.0, 47.239]], "sites_fractional": [["Si", 0.0016, 0.499, 0.5795], ["Si", 0.167, 0.8345, 0.5791], ["Si", 0.0007, 0.9982, 0.581], ["Si", 0.164, 0.3331, 0.5805], ["Si", 0.3376, 0.6686, 0.5802], ["Si", 0.3344, 0.1686, 0.5796], ["Si", 0.5026, 0.4994, 0.58], ["Si", 0.6658, 0.8342, 0.5804], ["Si", 0.5006, 0.9997, 0.5791], ["Si", 0.6643, 0.332, 0.5799], ["Si", 0.8371, 0.6701, 0.581], ["Si", 0.8359, 0.1703, 0.58], ["C", 0.1688, 0.6675, 0.5671], ["C", 0.3342, 0.0014, 0.5668], ["C", 0.1663, 0.1671, 0.5675], ["C", 0.334, 0.4997, 0.5679], ["C", 0.5009, 0.834, 0.5663], ["C", 0.5001, 0.3333, 0.5661], ["C", 0.6687, 0.6682, 0.5676], ["C", 0.8346, 0.0011, 0.5681], ["C", 0.6676, 0.1669, 0.5667], ["C", 0.8336, 0.5005, 0.568], ["C", 0.0012, 0.8342, 0.5664], ["C", 0.0008, 0.334, 0.5661], ["Si", 0.1671, 0.6668, 0.5268], ["Si", 0.3334, 0.0003, 0.5267], ["Si", 0.1664, 0.1666, 0.5271], ["Si", 0.3332, 0.4997, 0.5272], ["Si", 0.5, 0.8333, 0.5266], ["Si", 0.4998, 0.3332, 0.5266], ["Si", 0.6672, 0.667, 0.5272], ["Si", 0.8335, 0.0001, 0.5273], ["Si", 0.6669, 0.1667, 0.5268], ["Si", 0.8332, 0.5001, 0.5272], ["Si", 1.0, 0.8335, 0.5267], ["Si", 0.0001, 0.3332, 0.5265], ["C", 0.1667, 0.5, 0.5136], ["C", 0.3333, 0.8333, 0.5136], ["C", 0.1667, 1.0, 0.5136], ["C", 0.3333, 0.3333, 0.5136], ["C", 0.5, 0.6667, 0.5136], ["C", 0.5, 0.1667, 0.5136], ["C", 0.6667, 0.5, 0.5136], ["C", 0.8333, 0.8333, 0.5136], ["C", 0.6667, 1.0, 0.5136], ["C", 0.8333, 0.3333, 0.5136], ["C", 0.0, 0.6667, 0.5136], ["C", 0.0, 0.1667, 0.5136], ["Si", 0.1667, 0.5, 0.4735], ["Si", 0.3333, 0.8333, 0.4735], ["Si", 0.1667, 1.0, 0.4735], ["Si", 0.3333, 0.3333, 0.4735], ["Si", 0.5, 0.6667, 0.4735], ["Si", 0.5, 0.1667, 0.4735], ["Si", 0.6667, 0.5, 0.4735], ["Si", 0.8333, 0.8333, 0.4735], ["Si", 0.6667, 1.0, 0.4735], ["Si", 0.8333, 0.3333, 0.4735], ["Si", 0.0, 0.6667, 0.4735], ["Si", 0.0, 0.1667, 0.4735], ["C", 0.1667, 0.6667, 0.4602], ["C", 0.3333, 0.0, 0.4602], ["C", 0.1667, 0.1667, 0.4602], ["C", 0.3333, 0.5, 0.4602], ["C", 0.5, 0.8333, 0.4602], ["C", 0.5, 0.3333, 0.4602], ["C", 0.6667, 0.6667, 0.4602], ["C", 0.8333, 0.0, 0.4602], ["C", 0.6667, 0.1667, 0.4602], ["C", 0.8333, 0.5, 0.4602], ["C", 0.0, 0.8333, 0.4602], ["C", 0.0, 0.3333, 0.4602], ["Si", 0.1667, 0.6667, 0.4202], ["Si", 0.3333, 0.0, 0.4202], ["Si", 0.1667, 0.1667, 0.4202], ["Si", 0.3333, 0.5, 0.4202], ["Si", 0.5, 0.8333, 0.4202], ["Si", 0.5, 0.3333, 0.4202], ["Si", 0.6667, 0.6667, 0.4202], ["Si", 0.8333, 0.0, 0.4202], ["Si", 0.6667, 0.1667, 0.4202], ["Si", 0.8333, 0.5, 0.4202], ["Si", 0.0, 0.8333, 0.4202], ["Si", 0.0, 0.3333, 0.4202], ["C", 1.0, 0.5, 0.407], ["C", 0.1667, 0.8333, 0.407], ["C", 0.0, 0.0, 0.407], ["C", 0.1667, 0.3333, 0.407], ["C", 0.3333, 0.6667, 0.407], ["C", 0.3333, 0.1667, 0.407], ["C", 0.5, 0.5, 0.407], ["C", 0.6667, 0.8333, 0.407], ["C", 0.5, 1.0, 0.407], ["C", 0.6667, 0.3333, 0.407], ["C", 0.8333, 0.6667, 0.407], ["C", 0.8333, 0.1667, 0.407], ["Si", 1.0, 0.5, 0.3669], ["Si", 0.1667, 0.8333, 0.3669], ["Si", 0.0, 0.0, 0.3669], ["Si", 0.1667, 0.3333, 0.3669], ["Si", 0.3333, 0.6667, 0.3669], ["Si", 0.3333, 0.1667, 0.3669], ["Si", 0.5, 0.5, 0.3669], ["Si", 0.6667, 0.8333, 0.3669], ["Si", 0.5, 1.0, 0.3669], ["Si", 0.6667, 0.3333, 0.3669], ["Si", 0.8333, 0.6667, 0.3669], ["Si", 0.8333, 0.1667, 0.3669], ["C", 0.1667, 0.6667, 0.3536], ["C", 0.3333, 0.0, 0.3536], ["C", 0.1667, 0.1667, 0.3536], ["C", 0.3333, 0.5, 0.3536], ["C", 0.5, 0.8333, 0.3536], ["C", 0.5, 0.3333, 0.3536], ["C", 0.6667, 0.6667, 0.3536], ["C", 0.8333, 0.0, 0.3536], ["C", 0.6667, 0.1667, 0.3536], ["C", 0.8333, 0.5, 0.3536], ["C", 0.0, 0.8333, 0.3536], ["C", 0.0, 0.3333, 0.3536], ["H", 0.1667, 0.6667, 0.3309], ["H", 0.3333, 0.0, 0.3309], ["H", 0.1667, 0.1667, 0.3309], ["H", 0.3333, 0.5, 0.3309], ["H", 0.5, 0.8333, 0.3309], ["H", 0.5, 0.3333, 0.3309], ["H", 0.6667, 0.6667, 0.3309], ["H", 0.8333, 0.0, 0.3309], ["H", 0.6667, 0.1667, 0.3309], ["H", 0.8333, 0.5, 0.3309], ["H", 0.0, 0.8333, 0.3309], ["H", 0.0, 0.3333, 0.3309], ["Si", 0.9998, 0.4964, 0.002], ["Si", 0.1651, 0.8335, 0.0012], ["Si", 0.9979, 0.9993, 0.9992], ["Si", 0.1718, 0.3333, 0.999], ["Si", 0.3329, 0.6688, 0.9997], ["Si", 0.329, 0.1628, 0.0007], ["Si", 0.4997, 0.5009, 0.0003], ["Si", 0.6644, 0.8318, 0.9992], ["Si", 0.4973, 0.9998, 0.999], ["Si", 0.6707, 0.3373, 0.0008], ["Si", 0.8349, 0.6658, 0.0002], ["Si", 0.8273, 0.165, 0.9975], ["C", 0.166, 0.6663, 0.0133], ["C", 0.3318, 0.9988, 0.0136], ["C", 0.1648, 0.1656, 0.0135], ["C", 0.3337, 0.5025, 0.0132], ["C", 0.4991, 0.8343, 0.013], ["C", 0.499, 0.3325, 0.0126], ["C", 0.6682, 0.666, 0.0128], ["C", 0.8311, 0.0, 0.0119], ["C", 0.6641, 0.1668, 0.0131], ["C", 0.8357, 0.5016, 0.0145], ["C", 0.9986, 0.833, 0.0133], ["C", 0.0006, 0.3293, 0.012], ["Si", 0.1669, 0.6667, 0.0534], ["Si", 0.3333, 0.9999, 0.0533], ["Si", 0.1659, 0.1665, 0.0531], ["Si", 0.3333, 0.5006, 0.0531], ["Si", 0.5, 0.8338, 0.0529], ["Si", 0.4996, 0.3329, 0.053], ["Si", 0.6672, 0.6666, 0.053], ["Si", 0.8327, 0.0003, 0.0524], ["Si", 0.666, 0.1662, 0.0529], ["Si", 0.8336, 0.5004, 0.0538], ["Si", 0.9994, 0.8332, 0.0532], ["Si", 0.0, 0.3316, 0.0526], ["C", 0.1667, 0.5, 0.0665], ["C", 0.3333, 0.8333, 0.0665], ["C", 0.1667, 1.0, 0.0665], ["C", 0.3333, 0.3333, 0.0665], ["C", 0.5, 0.6667, 0.0665], ["C", 0.5, 0.1667, 0.0665], ["C", 0.6667, 0.5, 0.0665], ["C", 0.8333, 0.8333, 0.0665], ["C", 0.6667, 1.0, 0.0665], ["C", 0.8333, 0.3333, 0.0665], ["C", 0.0, 0.6667, 0.0665], ["C", 0.0, 0.1667, 0.0665], ["Si", 0.1667, 0.5, 0.1066], ["Si", 0.3333, 0.8333, 0.1066], ["Si", 0.1667, 1.0, 0.1066], ["Si", 0.3333, 0.3333, 0.1066], ["Si", 0.5, 0.6667, 0.1066], ["Si", 0.5, 0.1667, 0.1066], ["Si", 0.6667, 0.5, 0.1066], ["Si", 0.8333, 0.8333, 0.1066], ["Si", 0.6667, 1.0, 0.1066], ["Si", 0.8333, 0.3333, 0.1066], ["Si", 0.0, 0.6667, 0.1066], ["Si", 0.0, 0.1667, 0.1066], ["C", 0.1667, 0.6667, 0.12], ["C", 0.3333, 0.0, 0.12], ["C", 0.1667, 0.1667, 0.12], ["C", 0.3333, 0.5, 0.12], ["C", 0.5, 0.8333, 0.12], ["C", 0.5, 0.3333, 0.12], ["C", 0.6667, 0.6667, 0.12], ["C", 0.8333, 0.0, 0.12], ["C", 0.6667, 0.1667, 0.12], ["C", 0.8333, 0.5, 0.12], ["C", 0.0, 0.8333, 0.12], ["C", 0.0, 0.3333, 0.12], ["Si", 0.1667, 0.6667, 0.1599], ["Si", 0.3333, 0.0, 0.1599], ["Si", 0.1667, 0.1667, 0.1599], ["Si", 0.3333, 0.5, 0.1599], ["Si", 0.5, 0.8333, 0.1599], ["Si", 0.5, 0.3333, 0.1599], ["Si", 0.6667, 0.6667, 0.1599], ["Si", 0.8333, 0.0, 0.1599], ["Si", 0.6667, 0.1667, 0.1599], ["Si", 0.8333, 0.5, 0.1599], ["Si", 0.0, 0.8333, 0.1599], ["Si", 0.0, 0.3333, 0.1599], ["C", 1.0, 0.5, 0.1731], ["C", 0.1667, 0.8333, 0.1731], ["C", 0.0, 0.0, 0.1731], ["C", 0.1667, 0.3333, 0.1731], ["C", 0.3333, 0.6667, 0.1731], ["C", 0.3333, 0.1667, 0.1731], ["C", 0.5, 0.5, 0.1731], ["C", 0.6667, 0.8333, 0.1731], ["C", 0.5, 1.0, 0.1731], ["C", 0.6667, 0.3333, 0.1731], ["C", 0.8333, 0.6667, 0.1731], ["C", 0.8333, 0.1667, 0.1731], ["Si", 1.0, 0.5, 0.2132], ["Si", 0.1667, 0.8333, 0.2132], ["Si", 0.0, 0.0, 0.2132], ["Si", 0.1667, 0.3333, 0.2132], ["Si", 0.3333, 0.6667, 0.2132], ["Si", 0.3333, 0.1667, 0.2132], ["Si", 0.5, 0.5, 0.2132], ["Si", 0.6667, 0.8333, 0.2132], ["Si", 0.5, 1.0, 0.2132], ["Si", 0.6667, 0.3333, 0.2132], ["Si", 0.8333, 0.6667, 0.2132], ["Si", 0.8333, 0.1667, 0.2132], ["C", 0.1667, 0.6667, 0.2266], ["C", 0.3333, 0.0, 0.2266], ["C", 0.1667, 0.1667, 0.2266], ["C", 0.3333, 0.5, 0.2266], ["C", 0.5, 0.8333, 0.2266], ["C", 0.5, 0.3333, 0.2266], ["C", 0.6667, 0.6667, 0.2266], ["C", 0.8333, 0.0, 0.2266], ["C", 0.6667, 0.1667, 0.2266], ["C", 0.8333, 0.5, 0.2266], ["C", 0.0, 0.8333, 0.2266], ["C", 0.0, 0.3333, 0.2266], ["H", 0.1667, 0.6667, 0.2492], ["H", 0.3333, 0.0, 0.2492], ["H", 0.1667, 0.1667, 0.2492], ["H", 0.3333, 0.5, 0.2492], ["H", 0.5, 0.8333, 0.2492], ["H", 0.5, 0.3333, 0.2492], ["H", 0.6667, 0.6667, 0.2492], ["H", 0.8333, 0.0, 0.2492], ["H", 0.6667, 0.1667, 0.2492], ["H", 0.8333, 0.5, 0.2492], ["H", 0.0, 0.8333, 0.2492], ["H", 0.0, 0.3333, 0.2492], ["O", 0.0671, 0.6504, 0.9218], ["O", 0.6361, 0.0709, 0.9042], ["O", 0.8405, 0.1894, 0.6148], ["O", 0.6307, 0.6596, 0.7888], ["O", 0.4073, 0.4978, 0.7556], ["O", 0.4498, 0.8747, 0.8553], ["O", 0.6978, 0.3589, 0.9664], ["O", 0.1695, 0.9893, 0.7504], ["O", 0.2852, 0.8285, 0.7146], ["O", 0.9068, 0.9749, 0.7262], ["O", 0.8947, 0.4928, 0.711], ["Sc", 0.1704, 0.6693, 0.6377], ["O", 0.9261, 0.911, 0.7869], ["O", 0.9454, 0.6333, 0.8071], ["O", 0.3358, 0.1705, 0.6149], ["Sc", 0.1613, 0.1708, 0.6423], ["Sc", 0.5293, 0.7476, 0.7608], ["O", 0.7337, 0.9254, 0.8649], ["Nb", 0.259, 0.787, 0.9348], ["O", 0.5955, 0.3942, 0.7222], ["O", 0.002, 0.9919, 0.9652], ["Nb", 0.7247, 0.3674, 0.6955], ["O", 0.6651, 0.4674, 0.6673], ["O", 0.1566, 0.9934, 0.6587], ["Sc", 0.4984, 0.977, 0.7072], ["Nb", 0.5859, 0.2063, 0.7736], ["O", 0.4918, 0.2602, 0.9249], ["Nb", 0.8857, 0.5301, 0.9419], ["O", 0.5044, 0.1744, 0.6598], ["Nb", 0.8184, 0.7242, 0.8027], ["Sc", 0.7212, 0.8381, 0.7024], ["O", 0.3474, 0.3195, 0.6612], ["Nb", 0.5179, 0.8095, 0.6451], ["O", 0.3484, 0.8312, 0.6586], ["O", 0.6457, 0.3172, 0.6144], ["Nb", 0.5962, 0.4127, 0.8983], ["O", 0.2751, 0.9391, 0.9164], ["Sc", 0.2603, 0.857, 0.7563], ["Sc", 0.6446, 0.1736, 0.9423], ["O", 0.0183, 0.2027, 0.6638], ["Sc", 0.3321, 0.0013, 0.6415], ["O", 0.0378, 0.7059, 0.665], ["O", 0.4935, 0.5007, 0.9655], ["Nb", 0.034, 0.0407, 0.7554], ["O", 0.5097, 0.4881, 0.6144], ["O", 0.5558, 0.3473, 0.8643], ["Nb", 0.9726, 0.8203, 0.6459], ["Nb", 1.0, 0.341, 0.6453], ["O", 0.456, 0.4746, 0.9122], ["O", 0.8024, 0.1665, 0.9637], ["Nb", 0.5125, 0.3609, 0.6429], ["O", 0.6546, 0.6819, 0.7309], ["O", 0.7836, 0.3301, 0.768], ["O", 0.9734, 0.9096, 0.9004], ["O", 0.4993, 0.9987, 0.6142], ["O", 0.3309, 0.6771, 0.9644], ["O", 0.4886, 0.0034, 0.9643], ["Nb", 0.4616, 0.9309, 0.8176], ["O", 0.1445, 0.3228, 0.6154], ["O", 0.122, 0.2447, 0.7588], ["O", 0.3198, 0.6785, 0.762], ["O", 0.1984, 0.1864, 0.9169], ["O", 0.0082, 0.9921, 0.6157], ["O", 0.0169, 0.497, 0.6142], ["O", 0.7708, 0.3913, 0.9147], ["Nb", 0.5938, 0.5086, 0.7514], ["O", 0.845, 0.6533, 0.9643], ["O", 0.5875, 0.8808, 0.7257], ["O", 0.7864, 0.5814, 0.7663], ["O", 0.1677, 0.8358, 0.9661], ["Nb", 0.5762, 0.9008, 0.8879], ["O", 0.0705, 0.4588, 0.7828], ["O", 0.8481, 0.8303, 0.6695], ["O", 0.1692, 0.8362, 0.6142], ["Nb", 0.944, 0.5321, 0.775], ["Nb", 0.8059, 0.8023, 0.8829], ["O", 0.5152, 0.3286, 0.777], ["O", 0.6623, 0.1873, 0.7096], ["O", 0.4076, 0.768, 0.9132], ["O", 0.8262, 0.3209, 0.6619], ["O", 0.2043, 0.3374, 0.9647], ["Sc", 0.1221, 0.9911, 0.9351], ["O", 0.0634, 0.6706, 0.749], ["O", 0.2898, 0.87, 0.8003], ["O", 0.7607, 0.6175, 0.8962], ["Sc", 0.666, 0.158, 0.6391], ["O", 0.1532, 0.4826, 0.7215], ["O", 0.5404, 0.7056, 0.6717], ["Sc", 0.1117, 0.6369, 0.704], ["O", 0.4706, 0.0449, 0.7505], ["O", 0.3465, 0.6787, 0.6153], ["Nb", 0.21, 0.4645, 0.7559], ["O", 0.1252, 0.5093, 0.6655], ["O", 0.5625, 0.8751, 0.7951], ["Nb", 0.3399, 0.313, 0.9397], ["O", 0.315, 0.1557, 0.9658], ["O", 0.8556, 0.6884, 0.6155], ["O", 0.6489, 0.782, 0.9076], ["O", 0.6472, 0.8125, 0.9653], ["O", 0.6511, 0.833, 0.615], ["O", 0.5684, 0.1363, 0.8105], ["Sc", 0.5045, 0.6702, 0.9408], ["O", 0.8116, 0.7484, 0.8405], ["O", 0.9939, 0.4891, 0.9669], ["O", 0.6302, 0.9867, 0.6656]]}, "definitions": "The barrier for holes is the channel's valence edge less the insulator's, and that for electrons is the insulator's conduction edge less the channel's. By our own rule, the glass's valence edge passes over one filled level for every 20 anions, which in oxides usually puts it 0.2 to 0.7 eV under the highest, and with nitrogen can put it further. Its conduction edge passes over up to as many empty levels that are spread over fewer than ten atoms.", "run_times": ["r²SCAN and HSE06 on the channel's crystal (8 atoms): 8 s on 16 vCPUs (Intel Xeon).", "melt, quench and vibrations of the glass with PET-MAD, 6 runs (99 atoms): 2,027 to 2,210 s each on 4 vCPUs (AMD EPYC).", "r²SCAN relaxation of the glass in the DFT code, 6 runs (99 atoms): 274 to 519 s each on 16 vCPUs (AMD EPYC, Intel Xeon).", "levels of the glass in the DFT code, once with HSE06 and twice with dielectric-dependent PBE0, 6 runs (99 atoms): 221 to 609 s each on 16 vCPUs (AMD EPYC, Intel Xeon).", "melt and quench of the insulator on the channel with PET-MAD, 10 runs (273 atoms): 717 to 2,547 s each on 16 vCPUs (AMD EPYC, Intel Xeon).", "r²SCAN relaxation of the stack in the DFT code, 10 runs (369 atoms): 213 to 732 s each on 16 vCPUs (AMD EPYC, Intel Xeon)."]}